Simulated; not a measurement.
{"formula": "Bi2Sn2S5", "space_group": "P-3m1", "property": "large polarons", "method": {"name": "r²SCAN+rVV10, by Fröhlich's model and Feynman's solution of it, from the band masses, the Born charges and the vibrations at Γ, with the response to a field in r²SCAN", "program": "dft", "known_error": "In our tests on six simple semiconductors and halides, the electrons' coupling lay within 20% of the value that follows from measurements in five (listed by Devreese, arXiv:cond-mat/0004497) and was half of it in CuCl (whose measured phonon we took from memory), and holes, edges of d or f bands and compounds of Pb, Bi or Po weren't tested."}, "notes": ["Spin–orbit coupling is left out. Where an edge is made of the levels of Bi or Sn, other than s levels, it can change that carrier's mass severalfold, and the other values change with the mass.", "Masses are in electron masses, at the polar phonons' energy from each band edge, and α is the Fröhlich coupling. The model leaves out short-range forces, which can trap a carrier whatever its α.", "Here k is in the reciprocal vectors of the cell that is given.", "The remaining notes are on the crystal's structure and ground state.", "The ground state's two gaps alone don't show whether spin–orbit coupling has inverted the bands.", "Without spin–orbit coupling, the gap in r²SCAN+rVV10 of a compound of Pb, Bi or Po can be far wider than the real one, as it is in PbTe and Bi₂Te₃.", "With spin–orbit coupling a gap in r²SCAN+rVV10 is usually too narrow, unless the bands are inverted, so it needn't be nearer the real one than the gap without."], "caution": "Some of these results are doubtful; see the notes after them.", "structure": {"cell": {"a": 4.047, "c": 16.063}, "sites": [["Bi", "2c", 0, 0, 0.3269], ["Sn", "2d", "1/3", "2/3", 0.1063], ["S", "1a", 0, 0, 0], ["S", "2d", "1/3", "2/3", 0.4142], ["S", "2d", "1/3", "2/3", 0.79]], "relaxed_in": "r²SCAN+rVV10", "starting_structure": "a calculated one, made by putting other elements into a structure from the Materials Project or the Crystallography Open Database and relaxing it with the learned potential PET-OMat"}, "values": {"electron_frohlich_coupling": 0.8, "electron_polaron_binding_meV": 19, "electron_polaron_mass_m_e": 0.32, "hole_frohlich_coupling": null, "hole_polaron_binding_meV": null, "hole_polaron_mass_m_e": null, "mean_longitudinal_polar_phonon_meV": 24}, "ground_state": {"method": "r²SCAN+rVV10", "program": "dft", "energy_above_hull_meV_per_atom": 58, "magnetic_order": "none"}, "notes_on_the_results": {"notes": ["ε∞ is 16.57 and ε₀ is 217, and 1/ε∞ − 1/ε₀, as a mean over directions, is 0.0547. The longitudinal polar modes that screen most lie between 16 and 30 meV.", "Electrons, at Γ: the conductivity mass is 0.27, and α uses ⟨√m⟩² = 0.34. Summed over the polar modes, α is 0.80, and with a mean phonon of 23 meV the length √(ħ/2mω) is 21.8 Å. The polaron is bound by 18.8 meV, and its mass is 0.32. With the band's anisotropy, the coupling is taken to add to the polaron's mass as α = 1.08 would in a round band. By direction and band, the masses run from about 0.17 to 3.2 or more, so one mass stands for them only roughly.", "Holes, at a point near k = (0, 0.41, 0.39): the conductivity mass is 0.41, and α uses ⟨√m⟩² = 0.43. Summed over the polar modes, α is 0.84, and with a mean phonon of 25 meV the length √(ħ/2mω) is 18.8 Å. The polaron is bound by 21.2 meV, and its mass is 0.48. With the band's anisotropy, the coupling is taken to add to the polaron's mass as α = 0.94 would in a round band. None of these numbers for the holes counts as a value, since in r²SCAN+rVV10 another valley at a point near k = (0, 0.07, 0.33), or a flat stretch of the band, lies within 0.05 eV of their edge, and the model leaves that out.", "With so narrow a calculated gap, ε∞ and a light band's mass can be far off, and the polarons' values with them.", "Spin–orbit coupling more than halves the gap in r²SCAN+rVV10, so these values, which leave it out, may be far off."]}, "run_times": {"this_property": ["r²SCAN+rVV10 finite-difference Γ-point phonons with their ground state, 2 runs (9 atoms): 59 s (225 k-points) and 6.2 min (900 k-points) on 16 vCPUs (Intel Xeon).", "r²SCAN DFPT permittivity and Born charges with their ground state (9 atoms, 225 k-points, 1,152-point k-mesh for the density and further k-points of its own for the field's response): 2.9 min on 4 vCPUs (Intel Xeon 6975P-C).", "r²SCAN+rVV10 single point with band energies, 2 runs (9 atoms, 144 k-points): 14 s (bands at 56 k-points) and 24 s (bands at 197 k-points) on 16 vCPUs (Intel Xeon).", "r²SCAN+rVV10 single point with band energies, 3 runs (9 atoms, 144 k-points): from 8 s (bands at 1 k-point) to 13 s (bands at 15 k-points) on 4 vCPUs (Intel Xeon), summing to 33 s.", "Together these used 2.3 vCPU-hours."]}}